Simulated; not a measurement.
{"formula": "BiAuBr6", "space_group": "P-1", "property": "electric field gradients and quadrupole couplings", "method": {"name": "r²SCAN+rVV10", "program": "dft", "known_error": "These runs use's own PAW data, which differ from the ground state's."}, "notes": ["Spin–orbit coupling is left out, which can move the gradients at and beside Bi and Au. In our tests it moved some heavy elements' by next to nothing, and Bi's in Bi₂Se₃ by over half.", "The remaining notes are on the crystal's structure and ground state.", "In our tests on compounds of Rh, Ir, Pd, Pt or Au with oxygen or a halogen, the gap in r²SCAN+rVV10 was typically 30 to 50% narrower than HSE06's, which may itself be too wide."], "caution": "Some of these results are doubtful; see the notes after them.", "structure": {"cell": {"a": 7.29, "b": 10.613, "c": 14.417, "alpha": 105.41, "beta": 94.13, "gamma": 110.01}, "sites": [["Bi", "2i", 0.0249, 0.6872, 0.1303], ["Bi", "2i", 0.406, 0.0768, 0.3797], ["Au", "1a", 0, 0, 0], ["Au", "1h", 0.5, 0.5, 0.5], ["Au", "2i", 0.3004, 0.6349, 0.766], ["Br", "2i", 0.0086, 0.9425, 0.2772], ["Br", "2i", 0.047, 0.4693, 0.2198], ["Br", "2i", 0.2168, 0.2857, 0.4893], ["Br", "2i", 0.242, 0.8965, 0.0309], ["Br", "2i", 0.2427, 0.9535, 0.5176], ["Br", "2i", 0.2471, 0.8441, 0.7507], ["Br", "2i", 0.263, 0.1987, 0.9736], ["Br", "2i", 0.2697, 0.5637, 0.0209], ["Br", "2i", 0.2776, 0.6266, 0.4953], ["Br", "2i", 0.3474, 0.4197, 0.7741], ["Br", "2i", 0.3528, 0.2584, 0.2471], ["Br", "2i", 0.4087, 0.8157, 0.2599]], "relaxed_in": "r²SCAN+rVV10", "starting_structure": "a measured one from the Crystallography Open Database"}, "values": {"sites": {"Bi1": {"Vzz_1e21_V_per_m2": 12.0, "asymmetry": 0.27, "Vzz_axis": "at 80° to its shortest bond (to Br)", "isotope": "209Bi", "quadrupole_coupling_size_MHz": 122, "highest_NQR_line_MHz": 20.3}, "Bi2": {"Vzz_1e21_V_per_m2": -9.88, "asymmetry": 0.64, "Vzz_axis": "at 43° to its shortest bond (to Br)", "isotope": "209Bi", "quadrupole_coupling_size_MHz": 101, "highest_NQR_line_MHz": 16.2}, "Au1": {"Vzz_1e21_V_per_m2": 2.54, "asymmetry": 1.0, "isotope": "197Au", "quadrupole_coupling_size_MHz": 33.6, "highest_NQR_line_MHz": 19.4}, "Au2": {"Vzz_1e21_V_per_m2": 4.25, "asymmetry": 0.63, "isotope": "197Au", "quadrupole_coupling_size_MHz": 56.3, "highest_NQR_line_MHz": 29.9}, "Au3": {"Vzz_1e21_V_per_m2": 4.0, "asymmetry": 0.31, "isotope": "197Au", "quadrupole_coupling_size_MHz": 52.9, "highest_NQR_line_MHz": 26.9}, "Br1": {"Vzz_1e21_V_per_m2": -23.3, "asymmetry": 0.78, "isotope": "79Br", "quadrupole_coupling_size_MHz": 174, "highest_NQR_line_MHz": 95.4}, "Br2": {"Vzz_1e21_V_per_m2": 48.8, "asymmetry": 0.65, "isotope": "79Br", "quadrupole_coupling_size_MHz": 364, "highest_NQR_line_MHz": 194}, "Br3": {"Vzz_1e21_V_per_m2": 54.2, "asymmetry": 0.46, "isotope": "79Br", "quadrupole_coupling_size_MHz": 405, "highest_NQR_line_MHz": 210}, "Br4": {"Vzz_1e21_V_per_m2": 51.3, "asymmetry": 0.54, "isotope": "79Br", "quadrupole_coupling_size_MHz": 383, "highest_NQR_line_MHz": 201}, "Br5": {"Vzz_1e21_V_per_m2": 24.5, "asymmetry": 1.0, "isotope": "79Br", "quadrupole_coupling_size_MHz": 183, "highest_NQR_line_MHz": 106}, "Br6": {"Vzz_1e21_V_per_m2": 58.8, "asymmetry": 0.3, "isotope": "79Br", "quadrupole_coupling_size_MHz": 439, "highest_NQR_line_MHz": 223}, "Br7": {"Vzz_1e21_V_per_m2": 56.4, "asymmetry": 0.35, "isotope": "79Br", "quadrupole_coupling_size_MHz": 421, "highest_NQR_line_MHz": 215}, "Br8": {"Vzz_1e21_V_per_m2": -23.5, "asymmetry": 0.65, "isotope": "79Br", "quadrupole_coupling_size_MHz": 175, "highest_NQR_line_MHz": 93.6}, "Br9": {"Vzz_1e21_V_per_m2": 53.8, "asymmetry": 0.34, "isotope": "79Br", "quadrupole_coupling_size_MHz": 402, "highest_NQR_line_MHz": 205}, "Br10": {"Vzz_1e21_V_per_m2": 52.7, "asymmetry": 0.46, "isotope": "79Br", "quadrupole_coupling_size_MHz": 394, "highest_NQR_line_MHz": 204}, "Br11": {"Vzz_1e21_V_per_m2": 55.3, "asymmetry": 0.32, "isotope": "79Br", "quadrupole_coupling_size_MHz": 413, "highest_NQR_line_MHz": 210}, "Br12": {"Vzz_1e21_V_per_m2": -25.2, "asymmetry": 0.64, "isotope": "79Br", "quadrupole_coupling_size_MHz": 188, "highest_NQR_line_MHz": 100}}}, "ground_state": {"method": "r²SCAN+rVV10", "program": "dft", "energy_above_hull_meV_per_atom": 0, "magnetic_order": "none"}, "notes_on_the_results": {"notes": ["The gradients are for atoms at rest. Vzz is the tensor's principal value of largest size. A coupling is the size of eQVzz/h, for the isotope's tabulated quadrupole moment Q (Stone, IAEA, INDC(NDS)-0833, 2021, and for Bi arXiv:2503.19488). A site's number counts its element's sites in the structure's order.", "By Löwdin's projections in the DFT code, Bi1's p orbital along the axis of Vzz holds 0.65 electrons, and the two across it 0.68 each on average; Bi2's p orbital along the axis of Vzz holds 0.69 electrons, and the two across it 0.66 each on average. These counts move charge from anions to cations, so they compare only between sites with like neighbours, and to about 0.03 electron. In our tests an imbalance of under 0.2 electron followed the gradient poorly.", "The gradient at Au1, Au2 and Au3 is less sure than the known error says. Those of linear gold(I) were 11 to 38% too small, and those of square-planar gold(III) up to 1.9 mm/s off, most of all where the measured one is near zero.", "Where the asymmetry is near 1, Vzz's sign and axis say little."]}, "run_times": {"this_property": ["r²SCAN+rVV10 single point with electric field gradients (32 atoms, 60 k-points): 23 s on 16 vCPUs (Intel Xeon).", "r²SCAN+rVV10 single point (32 atoms, 60 k-points): 70 s on 16 vCPUs (AMD EPYC).", "Together these used 25 vCPU-minutes."]}}